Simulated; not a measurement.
{"formula": "La3Cu2Ga7", "space_group": "R-3m", "property": "optical response and colour of a metal", "method": {"name": "r²SCAN", "program": "dft", "known_error": "In our tests on 21 metals, its reflectance near 633 nm missed the measured one by 4 percentage points in the median, but by 19 to 28 in copper, TiN and AuAl₂, and in an earlier test by 38 in VN."}, "notes": ["The spectrum is that of independent particles, without local fields or spin–orbit coupling. The free electrons' damping isn't calculated, but taken as 0.1 eV. The transitions between bands are smeared by 0.1 eV, and their lifetimes, which would smooth peaks and dips, are left out.", "A reflectance is a flat surface's at normal incidence, and the colour is that of its mirror reflection in daylight. They and ε are means over polarisations. The film is free-standing and has that mean ε, and the sunlight is AM1.5G. The sphere is far smaller than the wavelength, and a value for a range is a mean over photon energy.", "r²SCAN misplaces the f levels of La, so the transitions from or to them are unreliable.", "The lowest plasmon is taken as the first energy at which ε₁ rises through zero with an ε₂ under 2, or under 5 if that zero is sharp. The strongest peak of energy loss can lie far higher. Over 8 eV ε₁ often grazes zero, so the plasmon can be many eV wide, and another zero could have counted. Its energy hasn't been tested against measurement."], "structure": {"cell": {"a": 5.588, "c": 25.916}, "sites": [["La", "3a", 0, 0, 0], ["La", "6c", 0, 0, 0.1422], ["Cu", "6c", 0, 0, 0.3374], ["Ga", "3b", 0, 0, 0.5], ["Ga", "18h", 0.1613, 0.8387, 0.2563]], "relaxed_in": "r²SCAN", "starting_structure": "a calculated one from the Alexandria database"}, "values": {"unscreened_plasma_energy_of_free_electrons_eV": 3.75, "least_unscreened_plasma_energy_over_polarisations_eV": 3.34, "polarisation_of_plasmon_and_onset": "across c", "lowest_plasmon_eV": 13.26, "interband_onset_eV": null, "reflectance_percent": {"450 nm": 61, "550 nm": 63, "633 nm": 62, "650 nm": 62}, "permittivity_at_633_nm": {"ε1": -2.6, "ε2": 32}, "interband_ε2": {"0.5 eV": 42, "0.75 eV": 36, "1 eV": 44, "1.25 eV": 46, "1.5 eV": 42, "2 eV": 31, "3 eV": 17, "5 eV": 8.5}, "plasmonic_quality_−ε1/ε2_at_633_nm": 0.08, "colour_CIELAB": {"L*": 83, "a*": -2, "b*": 1, "C*": 2}, "sunlight_absorbed_by_an_opaque_piece_percent": 37, "daylight_through_a_10_nm_film_percent": 14, "width_of_hyperbolic_range_eV": 0.0, "absorption_of_a_small_sphere_in_water_um2_per_um3": {"400 to 700 nm": 11, "700 to 1350 nm": 3.3}, "mean_interband_ε2_from_800_to_2500_nm": 42}, "ground_state": {"method": "r²SCAN", "program": "dft", "energy_above_hull_meV_per_atom": 104, "magnetic_order": "none"}, "notes_on_the_results": {"notes": ["The free electrons' plasma energy is 3.75 eV (3.9 across c and 3.3 along c). The plasmon is given for light polarised across c, where the crystal conducts best. That polarisation's ε₁ first rises through zero at 0.66 eV, but with an ε₂ of 41 that is too damped to count as a plasmon. The lowest zero that is sharp, or has little loss, is the plasmon at 13.26 eV.", "Up to 8 eV, the mean ε₂ of the transitions between bands has a local peak of 46 at 1.2 eV. For light polarised across c, the ε₂ of the transitions between bands is already over 1 at 0.3 eV, the lowest energy that is looked at, so no onset is given. A clear window, in which it stays under 1 just above the plasmon, is looked for only where the plasmon lies under 5 eV.", "At 633 nm, by axis, ε is 0.34 + 31i across c and −8.4 + 33i along c. Depending on the polarisation, it reflects 61% across c and 66% along c, a contrast of 6 points by the unrounded values.", "The absorption of a small sphere of it in water has no strong, clear peak between 0.5 and 5 eV, but rises to 59 μm² per μm³ by 5 eV. The sphere's plasmon needs ε₁ near −3.5 and a small ε₂.", "From 1.43 eV to 2.01 eV, ε₁ is negative for one polarisation and positive for another, and that is the widest of several such stretches. But to count as hyperbolic it has to be larger in size than ε₂ in both, and no such range is 0.05 eV wide. Within that stretch it comes nearest at 1.50 eV, where ε is 3.8 + 37i across c and −6.1 + 52i along c."]}, "run_times": {"this_property": ["r²SCAN single point with independent-particle optics (12 atoms, 256 k-points, 187 bands, k·p interpolation between the k-points): 3.1 min on 4 vCPUs (Intel Xeon)."]}}